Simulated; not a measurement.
{"formula": "La2AgZn4Si3", "space_group": "P-4m2", "property": "Bader charges", "method": {"name": "r²SCAN, with Bader's analysis of the density", "program": "our DFT code", "known_error": "In our tests on over 100 crystals, our DFT code's and VASP's mean charges of an element differed by 0.01 e in the median, and by about 0.3 e at most, in perchlorates, where our DFT code's match a calculation with all the electrons."}, "notes": ["Sites are numbered by element in the order of the structure's list, and are given only where an element's atoms differ by 0.05 e or more.", "A Bader charge is not an oxidation state: in a salt it's usually smaller, and in an alloy it also counts how the atoms share the space.", "Our own script averages the atoms' charges, and gives any maximum of the density on a bond between two like atoms of a non-metal or metalloid to those atoms.", "Electrons between the atoms, as in an electride, count as an atom's unless the density has a maximum there."], "structure": {"cell": {"a": 4.262, "c": 10.445}, "sites": [["La", "2g", 0, 0.5, 0.2556], ["Ag", "1a", 0, 0, 0], ["Zn", "1c", 0.5, 0.5, 0.5], ["Zn", "1d", 0, 0, 0.5], ["Zn", "2g", 0, 0.5, 0.8657], ["Si", "1b", 0.5, 0.5, 0], ["Si", "2g", 0, 0.5, 0.6332]], "relaxed_in": "r²SCAN", "starting_structure": "a calculated one from the Alexandria database"}, "values": {"mean_charges_e": {"La": 1.49, "Ag": -0.56, "Zn": -0.04, "Si": -0.76}, "charges_of_unlike_sites_e": {"Zn1": 0.04, "Zn2": 0.04, "Zn3": -0.11, "Si1": -0.54, "Si2": -0.87}, "mean_basin_volumes_Å3": {"La": 22.1, "Ag": 20.4, "Zn": 15.3, "Si": 21.2}}, "ground_state": {"method": "r²SCAN", "program": "our DFT code", "energy_above_hull_meV_per_atom": 42, "magnetic_order": "none"}, "run_times": {"this_property": ["Our DFT code, r²SCAN single point with Bader charges (10 atoms, 486 k-points): 43 s on 4 vCPUs (AMD EPYC)."]}}